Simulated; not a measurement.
{"formula": "MnRh4Al3", "space_group": "Pmmm", "property": "magnetocrystalline anisotropy and orbital moments", "method": {"name": "r²SCAN with spin–orbit coupling, in the projected form, by second variation, summed by tetrahedra", "program": "dft", "known_error": "On 20 ferromagnetic metals in our tests, given their measured structures and orders, it had the measured easy direction for 16 and the anisotropy constant within a factor of two for 10, but another order can reverse its sign. r²SCAN has no unique form for spins that can tilt. On 60 random magnets with small cells, in the DFT code but with smearing, older PAW data and coarser k-meshes, the spin–orbit part in its multicollinear form, which we trust less, differed from the projected form's by a median of 21%, and had the other sign for 6. In the projected form, second variation came within 10% of self-consistent runs for 56 of the 58 of those that had both."}, "notes": ["The anisotropy field is 2K/M, the magnetic hardness is √(K/μ₀M²), and the bound on the energy product is for a coercivity as large as that field.", "The anisotropy is for 0 K, and includes the dipolar energy. We haven't tested the orbital moments against measurements.", "An element's sites are numbered as they come in the structure.", "The remaining notes are on the crystal's structure and ground state.", "r²SCAN can give a metal moments that are too large, or that the real one lacks, and can choose the wrong order."], "caution": "The crystal's structure or ground state is in some doubt; see the notes after the results.", "structure": {"cell": {"a": 2.996, "b": 4.233, "c": 8.457}, "sites": [["Mn", "1a", 0, 0, 0], ["Rh", "1f", 0.5, 0.5, 0], ["Rh", "1h", 0.5, 0.5, 0.5], ["Rh", "2s", 0.5, 0, 0.257], ["Al", "1c", 0, 0, 0.5], ["Al", "2r", 0, 0.5, 0.2473]], "relaxed_in": "r²SCAN", "starting_structure": "a calculated one from the Alexandria database"}, "values": {"anisotropy_constant_MJ_per_m3": 0.073, "anisotropy_energy_meV_per_magnetic_atom": 0.049, "easy_axis": "a", "hard_axis": "b", "direction_is_clear_of_the_k_point_error": true, "anisotropy_field_T": 0.37, "magnetic_hardness_parameter": 0.61, "bound_on_the_energy_product_kJ_per_m3": 50, "spin_magnetisation_T": 0.5, "orbital_moments_μB": {"spins along a": {"Mn": 0.018, "Rh1": 0.004, "Rh3": 0.003}, "spins along c": {"Mn": 0.017, "Rh1": 0.005, "Rh3": 0.003}}}, "ground_state": {"method": "r²SCAN", "program": "dft", "energy_above_hull_meV_per_atom": 9, "magnetic_order": "ferromagnetic"}, "notes_on_the_results": {"notes": ["Spin–orbit coupling is added to the collinear state by second variation. In r²SCAN the spin moments within atomic spheres are Mn 3.92, Rh1 0.34, Rh2 0.05, Rh3 0.19, Al2 −0.03 μB. The magnetic atoms are taken to be those of Mn.", "The easiest direction is a. Spins along c cost 0.049 meV per magnetic atom more, and along b, the hardest, 0.061. The barrier between the first two is K = 0.073 MJ/m³, to within about 0.022 from the k-points and how they are summed.", "In meV per magnetic atom, the energy along c less that along a is made of −0.093 from spin–orbit coupling in second variation with smearing, +0.008 from removing the smearing and +0.133 from the dipolar fields between the atoms (without a sample's shape). Half the change in each element's spin–orbit energy is Mn +0.012, Rh −0.095, Al +0.001. That splits what two elements cause together equally between them, and would add up to the first part if second order were exact.", "Orbital moments are means over a site's atoms, projected on orthogonalised (Löwdin) atomic orbitals, in second variation, and positive where parallel to the atom's spin.", "The dipolar part is summed over the spin density of the run without spin–orbit coupling. It leaves out each atom's field on itself, taking an atom to be all the points that lie nearest to it.", "In its projected form, r²SCAN sees the spin density only along the direction that is being tested, so a tilt of the spins away from that direction has no exchange field.", "The finest k-mesh has 13,230 points. The directions' energies are summed on it by tetrahedra, which have no smearing but converge more slowly with the k-mesh. The density, the spin and orbital moments and the elements' shares have a Gaussian smearing of 0.1 eV. The PAW data and the cutoff, of 528 eV, are the defaults of the DFT code.", "The remaining notes are on the crystal's structure and ground state.", "The crystal lies 9 meV per atom above another structure of this formula, one built by analogy with a form of LiRh₄Al₃, in space group I4/mmm.", "A non-collinear magnetic order, of which none was calculated, is likely to be lower."]}, "run_times": {"this_property": ["r²SCAN single point (8 atoms, 490 k-points, spin-polarised): 36 s on 4 vCPUs (Intel Xeon).", "NumPy and SciPy, dipolar sum over the spin density: 5 s on 4 vCPUs (Intel Xeon).", "r²SCAN single point with force-theorem magnetic anisotropy, continued from the converged state, 2 runs (8 atoms, 490 k-points, spin-polarised): 6.2 min (3,920-point k-mesh for the non-self-consistent bands) and 13 min (13,230-point k-mesh for the non-self-consistent bands) on 4 vCPUs (Intel Xeon).", "Together these used 80 vCPU-minutes."]}}